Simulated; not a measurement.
{"formula": "ScSeCl", "space_group": "P4_2/mmc", "property": "refractive index and optical absorption", "method": {"name": "r²SCAN+rVV10 by independent particles, moved to HSE06's gap, without excitons, local fields, phonons or spin–orbit coupling", "program": "dft", "known_error": "In our tests on 54 crystals with direct gaps over 1.2 eV, it missed the refractive index measured below the gap by 3% on average, while Abbe numbers were about a quarter too high, and absorption near the edge was often only half the measured."}, "notes": ["The onsets share the error of HSE06's gap. In our tests on 150 semiconductors to which it gave 1 to 4 eV, HSE06 missed the measured gap by 0.3 eV on average, and was up to about 1 eV too narrow in ionic ones.", "The remaining notes are on the crystal's structure and ground state.", "The gap in r²SCAN+rVV10 is typically 20 to 30% too narrow, by our tests."], "caution": "Some of these results are doubtful; see the notes after them.", "structure": {"cell": {"a": 7.522, "c": 5.365}, "sites": [["Sc", "4j", 0.2587, 0, 0], ["Se", "4l", 0.2481, 0, 0.5], ["Cl", "4k", 0.2286, 0.5, 0.5]], "relaxed_in": "r²SCAN+rVV10", "starting_structure": "a calculated one from the Alexandria database"}, "values": {"refractive_index_at_long_wavelengths": 2.34, "electronic_permittivity": 5.48, "refractive_index_at_589_nm": 2.53, "refractive_index_at_589_nm_by_polarisation": {"across c": 2.38, "along c": 2.81}, "birefringence_at_long_wavelengths": 0.273, "birefringence_at_589_nm": 0.426, "abbe_number": null, "onset_of_direct_absorption_at_1_per_μm_eV": 2.93, "onset_above_band_gap_eV": 0.84, "onset_of_direct_absorption_at_10_per_μm_eV": 3.1, "direct_absorption_at_589_nm_per_μm": 0, "efficiency_of_an_ideal_solar_cell_0.5_μm_thick_by_direct_absorption_percent": 4.4}, "ground_state": {"method": "r²SCAN+rVV10", "program": "dft", "energy_above_hull_meV_per_atom": 19, "magnetic_order": "none"}, "notes_on_the_results": {"notes": ["Every transition is moved up by 0.63 eV, which makes the least direct gap 2.13 eV, as in HSE06. The band gap in HSE06 is 2.08 eV, and without phonons nothing is absorbed between the two.", "The transition across r²SCAN+rVV10's least direct gap, at Γ, is forbidden or nearly so: its Kane energy 2|p|²/m is under 0.01 eV. The first transition at that point whose mean Kane energy is 1 eV or more lies 0.80 eV higher.", "Direct absorption that is under 1 per μm, but can still matter in a thick piece, begins at the least direct gap of 2.13 eV.", "Some polarisation reaches 1 per μm at 2.91 eV, and at 3.30 eV all of them do, a spread of 0.38 eV. By axis, it is first reached at 3.30 eV across c and 2.91 eV along c.", "Up to 9 eV, the mean ε₂, smoothed by 0.1 eV, has peaks of 8.9 at 4.1 eV, 6.2 at 5.5 eV and 6.3 at 6.5 eV.", "The mean index rises by 0.1977 from 656 to 486 nm, for an Abbe number of 7.8, which doesn't count, since the crystal absorbs at or near those wavelengths.", "Sunlight (AM1.5G) offers 12.8 mA/cm² above the band gap of 2.08 eV, of which a film 500 nm thick on a mirror, with no reflection at its front, absorbs 2.8. With only the radiative loss of a perfect absorber with that gap, a film's efficiency would be 4.4%.", "Spin–orbit coupling, which is left out, narrows the band gap by 0.05 eV, and may move the onsets by as much. The absorption at 589 nm could then be much stronger.", "The remaining notes are on the crystal's structure and ground state.", "Another structure of this formula, one from Alexandria in space group Pmmn, lies 6 meV per atom below the crystal."]}, "run_times": {"this_property": ["HSE06 single point with band energies (12 atoms, 54 k-points, bands at 1 k-point): 25 s on 16 vCPUs (Intel Xeon).", "r²SCAN+rVV10 single point with independent-particle optics (12 atoms, 54 k-points, 144 bands, k·p interpolation between the k-points): 84 s on 4 vCPUs (Intel Xeon).", "r²SCAN+rVV10 single point with independent-particle optics (12 atoms, 54 k-points, 1 k-point for the optics, 42 empty bands): 28 s on 4 vCPUs (Intel Xeon).", "Together these used 14 vCPU-minutes."]}}